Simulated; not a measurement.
{"molecule": "GaH2", "what": "The cross section and rate for the ionisation of gallium dihydride by electrons, with its polarisability, in the gas", "formula": "H2Ga", "about": "Each species is calculated as one molecule in vacuum, in its lowest form found. Molecules are chosen to fill series, and some have never been made.", "series": ["The ions of MH2, in the gas", "The ions of GaHX, in the gas", "The ions of GaX2, in the gas", "The ions of GaHₙ, in the gas", "The ions of GaH₂₋ₙMeₙ, in the gas", "The ions of GaH₂₋ₙEtₙ, in the gas", "The ions of GaH₂₋ₙFₙ, in the gas", "The ions of GaH₂₋ₙClₙ, in the gas", "The ions of GaH₂₋ₙBrₙ, in the gas", "The ions of GaH₂₋ₙIₙ, in the gas", "The ions of GaH₂₋ₙ(NH2)ₙ, in the gas", "The ions of GaH₂₋ₙ(NMe2)ₙ, in the gas", "The ions of GaH₂₋ₙ(NEtMe)ₙ, in the gas", "The ions of GaH₂₋ₙ(NEt2)ₙ, in the gas", "The ions of GaH₂₋ₙ(OH)ₙ, in the gas", "The ions of GaH₂₋ₙ(OMe)ₙ, in the gas", "The ions of GaH₂₋ₙ(OEt)ₙ, in the gas", "The ions of GaH₂₋ₙ(OiPr)ₙ, in the gas"], "method": {"structure": "The lowest form found of the neutral, a doublet, from starts that the learned potential OrbMol-v2 proposed. It was relaxed in ωB97X-D3(BJ), in PySCF.", "cross_section": "The binary-encounter-Bethe (BEB) model of Kim and Rudd (Phys. Rev. A 50, 3954), a formula with no fitted constant, on the binding and kinetic energies of Hartree–Fock orbitals from PySCF 2.15.1. Those are in def2-TZVP. The level with the largest share (100%) of the orbital that ωB97X-D3(BJ)'s ion lacks is moved to ωB97M-V's vertical ionisation energy, as is any that lies above that, and the others keep Hartree–Fock's energies, which are often too deep. The rates depend strongly on those levels, so they're rougher than the peak. It's the total over all the ions that a collision gives, but leaves out excitation followed by autoionisation. Orbitals of like energies are listed together. Atoms beyond Ne have that basis uncontracted, and SBKJC core potentials, after Huo and Kim (Chem. Phys. Lett. 319, 576). Ionisation from those cores is left out.", "on_G₀W₀'s_levels": "The same sum, on ωB97X-D3(BJ)'s orbitals in that basis, with their binding energies from PySCF's G₀W₀ (density-fitted, by analytic continuation), and with no level moved. Each estimates a band of the photoelectron spectrum, without spin–orbit coupling, though beyond about 20 eV a real band often breaks up into satellites. Levels that DFT puts deeper than 40 eV only keep DFT's energies, and are marked so. A level's make-up is Löwdin's, in the free atoms' orbitals. Each spin has levels of its own, which only roughly stand for the ion's multiplets.", "dipole_and_polarisability": "ωB97M-V without its VV10 term, in PySCF, with all electrons in x2c-TZVPPall and diffuse functions. The polarisability is the electronic part alone, from the dipole in small static fields."}, "checks_against_measurements": ["On 13 measured peak cross sections of main-group molecules (etchants, CO2 and halides of Si, Ga, Ge and Sn), BEB on Hartree–Fock's levels is off by a mean of 1.54 Å² (20.6%), and it misses the limits that were set beforehand (20% in values, 50% in their differences, and 85% of those with the right sign). Its mean signed error is -9.8%, and its largest is 3.71 Å². Its differences between related molecules are 38% off, and 10 of the 11 that are clearly not zero have the right sign. On those 13, BEB on G₀W₀'s levels is off by 22.7%, and misses the limits too. On 7 more (alcohols, oxides of nitrogen and C2H2), which are too few to judge, the two are off by 12.5% and 20.6%, or 16.1% and 19.5% with a rough value for SiMe4.", "The rates, and the cross sections away from the peak, aren't checked.", "On 240 measured photoelectron bands up to 20 eV, of 50 small closed-shell molecules with no metal (matched in order), G₀W₀ is off by a mean of 0.24 eV (1.6%) and at most 1.0 eV, which passes the limit of 3% that was set beforehand. On 58 measured first bands of closed shells, many with heavy atoms, G₀W₀ is off by a mean of 0.15 eV (1.3%) and at most 0.5 eV, which passes the limit of 3% that was set beforehand. Radicals' aren't checked.", "On 16 measured polarisabilities (of hydrides, halides, three metallocenes and OsO4), ωB97M-V is off by a mean of 0.31 Å³ (3.6%), which passes the limit of 6% that was set beforehand, as do its trends. It had no case like this one, so this counts as unchecked."], "vertical_ionisation_energy_eV": {"ωB97M-V": 7.94, "PBE0-D3(BJ)": 8.02, "r²SCAN-D4": 8.16, "B2GP-PLYP-D3(BJ)": 7.96, "CCSD(T)": 7.92}, "Hartree–Fock_orbitals_[binding_eV,kinetic_eV,electrons]": [[8.1, 17.6, 1, "moved to the ionisation energy"], [11.2, 20.2, 1], [12.0, 20.3, 1], [15.0, 17.5, 1], [16.2, 17.0, 1], [32.0, 352.0, 10], [123.2, 166.8, 6], [179.2, 88.6, 2]], "BEB_cross_section_Å²": {"8 eV": 0.00855, "10 eV": 0.337, "12 eV": 0.684, "15 eV": 1.37, "20 eV": 2.44, "30 eV": 3.62, "50 eV": 4.34, "70 eV": 4.36, "100 eV": 4.1, "200 eV": 3.22, "500 eV": 2.01, "1000 eV": 1.29}, "its_peak": {"eV": 60, "Å²": 4.39}, "BEB_rate_coefficient_for_Maxwellian_electrons_m³_per_s": {"kT = 2 eV": {"value": 3.8e-16, "with_the_methods'_highest_and_lowest_ionisation_energies": [3.3e-16, 3.8e-16]}, "kT = 3 eV": {"value": 2.1e-15, "with_the_methods'_highest_and_lowest_ionisation_energies": [1.9e-15, 2.1e-15]}, "kT = 5 eV": {"value": 1e-14, "with_the_methods'_highest_and_lowest_ionisation_energies": [9.5e-15, 1e-14]}, "kT = 10 eV": {"value": 4e-14, "with_the_methods'_highest_and_lowest_ionisation_energies": [3.9e-14, 4e-14]}}, "on_G₀W₀'s_levels": {"G₀W₀_levels_[binding_eV,kinetic_eV,electrons,make-up]": [[8.0, 19.3, 1, "61% Ga 4p"], [11.0, 22.2, 1, "61% H 1s, 35% Ga 4p"], [11.6, 22.8, 1, "64% H 1s, 32% Ga 4p"], [14.6, 19.4, 1, "55% Ga 4s, 41% H 1s"], [15.4, 19.1, 1, "58% Ga 4s, 40% H 1s"], [26.7, 353.7, 10, "100% Ga 3d"], [105.3, 165.7, 6, "100% Ga 3p", "DFT's"], [156.2, 88.0, 2, "100% Ga 3s", "DFT's"]], "BEB_cross_section_Å²": {"8 eV": 0.00174, "10 eV": 0.311, "12 eV": 0.675, "15 eV": 1.37, "20 eV": 2.46, "30 eV": 3.68, "50 eV": 4.49, "70 eV": 4.55, "100 eV": 4.31, "200 eV": 3.45, "500 eV": 2.19, "1000 eV": 1.41}, "its_peak": {"eV": 62, "Å²": 4.57}, "BEB_rate_coefficient_for_Maxwellian_electrons_m³_per_s": {"kT = 2 eV": 3.6e-16, "kT = 3 eV": 2.1e-15, "kT = 5 eV": 1e-14, "kT = 10 eV": 4.1e-14}, "agreement": "Its first level, at 7.99 eV, is 1% above ωB97M-V's vertical ionisation energy. Its peak is 4% above that on Hartree–Fock's levels, and its rate at kT = 3 eV is 2% below theirs."}, "in_ωB97M-V": {"dipole_moment_D": 0.29, "mean_polarisability_Å³": 5.87}, "atoms_in_ωB97X-D3(BJ)_Å": "Ga 0.000 0.000 0.000; H -1.489 -0.374 0.407; H 0.832 -0.944 -0.969", "run_times": ["ωB97X-D3(BJ) relaxations of a neutral species, with its vibrations, and its single points in four functionals and with spin–orbit coupling, and its ions at that structure, its Hartree–Fock orbitals and its dipole in small fields, in PySCF (3 atoms): 45 s on 4 vCPUs (AMD EPYC).", "ωB97X-D3(BJ) single points of a neutral and its cation, with the neutral's Hartree–Fock orbitals and G0W0 levels, in PySCF (3 atoms): 14 s on 4 vCPUs (AMD EPYC)."]}